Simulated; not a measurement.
{"formula": "TiMo3", "space_group": "Immm", "property": "electric field gradients and quadrupole couplings", "method": {"name": "r²SCAN", "program": "dft", "known_error": "In our tests on 74 crystals, 83 quadrupole couplings of various elements lay typically 10% from the measured ones, and within 25% four times in five, though small ones can be far off."}, "notes": ["The gradients are for atoms at rest. Vzz is the tensor's principal value of largest size. A coupling is the size of eQVzz/h, for the isotope's tabulated quadrupole moment Q (Stone, IAEA, INDC(NDS)-0833, 2021). A site's number counts its element's sites in the structure's order."], "caution": "Some of these results are doubtful; see the notes after them.", "values": {"sites": {"Ti": {"Vzz_1e21_V_per_m2": -0.51, "asymmetry": 0.29, "Vzz_axis": "along b", "isotope": "49Ti", "quadrupole_coupling_size_MHz": 3.05, "highest_NQR_line_MHz": 0.648}, "Mo1": {"Vzz_1e21_V_per_m2": -3.96, "asymmetry": 0.76, "isotope": "95Mo", "quadrupole_coupling_size_MHz": 2.11, "highest_NQR_line_MHz": 0.58}, "Mo2": {"Vzz_1e21_V_per_m2": -1.85, "asymmetry": 0.91, "isotope": "95Mo", "quadrupole_coupling_size_MHz": 0.983, "highest_NQR_line_MHz": 0.264}}}, "structure": {"cell": {"a": 3.159, "b": 4.413, "c": 8.959}, "sites": [["Ti", "2a", 0, 0, 0], ["Mo", "2c", 0.5, 0.5, 0], ["Mo", "4j", 0.5, 0, 0.2569]], "relaxed_in": "r²SCAN", "starting_structure": "a calculated one from the Materials Project"}, "ground_state": {"method": "r²SCAN", "program": "dft", "energy_above_hull_meV_per_atom": 7, "magnetic_order": "none"}, "notes_on_the_results": {"notes": ["At Ti, a coarser mesh of k-points changes the gradient by 7%.", "At Mo1 and Mo2, a coarser mesh of k-points may change the gradient by up to a quarter, or by 0.04 × 10²¹ V/m² where it is small.", "Where the asymmetry is near 1, Vzz's sign and axis say little."]}, "run_times": {"this_property": ["r²SCAN single point with electric field gradients, 2 runs (4 atoms): 11 s (6,561 k-points) and 18 s (16,464 k-points) on 16 vCPUs (AMD EPYC)."]}}